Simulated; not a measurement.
{"formula": "Sc4O4Se3", "space_group": "Amm2", "property": "phonon spectrum", "method": {"name": "harmonic phonons by finite displacements in r²SCAN", "program": "Our DFT code for the forces and phonopy 4.13 for the interpolation, with our own scripts for the force constants and sums", "known_error": "In our tests of r²SCAN, 11 of 136 crystals with a measured structure had an imaginary mode, and in 7 crystals whose lowest mode was at 20i to 73i cm⁻¹, VASP's lay within 9 cm⁻¹ of it."}, "notes": ["The force constants are from frozen waves at 6 distinct wavevectors, on a superlattice that is at least 7 Å across.", "The LO–TO splitting is from Born charges and ε∞ found by perturbation theory in our DFT code with r²SCAN.", "The optical frequencies at Γ are without the shift of the longitudinal modes.", "The zone's boundary is listed only where a wave doubles the cell.", "The dispersion's lines are in the reciprocal axes of the conventional cell, and run from Γ up to the wave that doubles the primitive cell. A point with * is interpolated, which is least sure for the lowest branches, and can make a real mode imaginary. At ζ = 0 the longitudinal modes have their shift for that direction. On a superlattice under 10 Å across, a low mode with * can be off by half or more, as one was in our test of HfVGe.", "A negative frequency is an imaginary one.", "Wavevectors q are in the reciprocal axes of the conventional cell."], "caution": "Some of these results are doubtful; see the notes after them.", "structure": {"cell": {"a": 8.048, "b": 3.58, "c": 11.667}, "sites": [["Sc", "2a", 0, 0, 0.0093], ["Sc", "2b", 0.5, 0, 0], ["Sc", "4c", 0.2411, 0, 0.3462], ["O", "2a", 0, 0, 0.4236], ["O", "2b", 0.5, 0, 0.4063], ["O", "4c", 0.246, 0, 0.9388], ["Se", "2a", 0, 0, 0.6968], ["Se", "4c", 0.3492, 0, 0.6712]], "relaxed_in": "r²SCAN", "starting_structure": "a calculated one, made by putting other elements into a structure from the Materials Project or the Crystallography Open Database and relaxing it with the learned potential PET-OMat"}, "values": {"has_imaginary_modes": true, "most_imaginary_frequency_cm-1": -60, "most_imaginary_at": "q = (0, 1/2, 1/2)", "highest_frequency_cm-1": 620, "optical_frequencies_at_gamma_cm-1": [-19, 51, 90, 102, 107, 113, 156, 156, 178, 192, 194, 205, 224, 230, 238, 279, 286, 326, 335, 377, 392, 395, 400, 453, 460, 462, 511, 525, 539, 547], "highest_longitudinal_frequency_at_gamma_cm-1": 596, "frequencies_at_zone_boundary_cm-1": {"q = (0, 1/2, 1/2)": [-60, 114, 123, 130, 131, 134, 154, 158, 164, 176, 177, 178, 191, 199, 221, 228, 238, 302, 310, 332, 335, 340, 356, 389, 395, 402, 415, 418, 434, 524, 550, 589, 620], "q = (0, 0, 1)": [-14, 27, 48, 79, 87, 104, 123, 124, 145, 154, 155, 177, 182, 189, 192, 210, 218, 225, 285, 287, 330, 332, 377, 400, 415, 437, 454, 464, 499, 525, 525, 543, 596], "q = (1/2, 0, 0)": [20, 27, 53, 54, 96, 101, 131, 135, 138, 142, 151, 157, 165, 195, 214, 226, 244, 255, 265, 292, 309, 374, 378, 400, 423, 426, 442, 483, 492, 518, 531, 536, 536], "q = (1/2, 0, 1)": [42, 72, 89, 98, 107, 120, 125, 132, 133, 141, 150, 154, 154, 183, 205, 218, 244, 246, 262, 282, 296, 370, 388, 407, 430, 453, 462, 479, 480, 483, 540, 544, 545], "q = (1/2, 1/2, 1/2)": [83, 117, 119, 125, 131, 135, 150, 152, 159, 166, 178, 189, 198, 202, 221, 230, 252, 304, 326, 326, 341, 364, 375, 377, 385, 388, 389, 391, 413, 557, 560, 581, 615]}, "dispersion_cm-1": {"(ζ, 0, 0)": {"ζ = 0": [-19, 0, 0, 0, 66, 90, 102, 107, 114, 156, 172, 180, 192, 194, 205, 224, 230, 238, 279, 288, 335, 377, 384, 392, 400, 403, 453, 460, 462, 511, 525, 539, 547], "ζ = 1/4*": [9, 12, 38, 64, 80, 93, 99, 113, 127, 150, 168, 169, 178, 202, 208, 228, 229, 252, 272, 288, 320, 375, 383, 395, 414, 437, 440, 452, 476, 516, 526, 537, 549], "ζ = 1/2": [20, 27, 53, 54, 96, 101, 131, 135, 138, 142, 151, 157, 165, 195, 214, 226, 244, 255, 265, 292, 309, 374, 378, 400, 423, 426, 442, 483, 492, 518, 531, 536, 536]}, "(0, ζ, 0)": {"ζ = 0": [0, 0, 0, 12, 51, 90, 102, 113, 146, 156, 156, 178, 192, 194, 205, 224, 230, 238, 279, 286, 326, 335, 377, 395, 400, 453, 455, 460, 511, 525, 529, 547, 591], "ζ = 1/2*": [-60, 120, 121, 129, 129, 135, 153, 156, 158, 176, 179, 179, 191, 202, 222, 226, 238, 309, 310, 331, 335, 341, 348, 390, 396, 399, 416, 417, 433, 528, 547, 589, 620], "ζ = 1": [-14, 27, 48, 79, 87, 104, 123, 124, 145, 154, 155, 177, 182, 189, 192, 210, 218, 225, 285, 287, 330, 332, 377, 400, 415, 437, 454, 464, 499, 525, 525, 543, 596]}, "(0, 0, ζ)": {"ζ = 0": [-19, 0, 0, 0, 51, 93, 102, 107, 113, 156, 177, 178, 192, 194, 224, 228, 230, 245, 280, 286, 326, 335, 377, 392, 395, 403, 453, 462, 511, 525, 539, 545, 596], "ζ = 1/3*": [-23, 10, 35, 50, 55, 102, 102, 104, 117, 156, 173, 177, 191, 194, 219, 220, 227, 240, 282, 286, 327, 335, 377, 393, 400, 412, 453, 463, 508, 525, 540, 540, 596], "ζ = 1/2*": [-21, 16, 49, 50, 81, 101, 103, 112, 120, 156, 168, 177, 190, 193, 210, 216, 224, 235, 284, 286, 328, 334, 377, 395, 405, 420, 453, 463, 505, 525, 535, 541, 596], "ζ = 1": [-14, 27, 48, 79, 87, 104, 123, 124, 145, 154, 155, 177, 182, 189, 192, 210, 218, 225, 285, 287, 330, 332, 377, 400, 415, 437, 454, 464, 499, 525, 525, 543, 596]}}, "density_of_states": {"bin_width_cm-1": 40, "percent_of_modes": [1, 4, 9, 16, 9, 9, 4, 6, 6, 11, 6, 4, 3, 7, 3, 1], "percent_imaginary": 0.6}, "mean_frequency_cm-1": null, "zero_point_energy_meV_per_atom": null, "vibrational_entropy_J_per_K_mol_atoms": null, "isochoric_heat_capacity_J_per_K_mol_atoms": null}, "ground_state": {"method": "r²SCAN", "program": "our DFT code", "energy_above_hull_meV_per_atom": 49, "magnetic_order": "none"}, "notes_on_the_results": {"notes": ["There are imaginary modes at 3 of the 6 wavevectors that were calculated. The lowest calculated mode is 60i cm⁻¹ at q = (0, 1/2, 1/2). It has 99% of its kinetic energy on Se, and moves the atoms mostly along a. Se moves furthest. So the crystal would distort at 0 K, unless zero-point motion prevents it. Heat can make such a structure stable, which harmonic phonons can't show.", "The sums over the modes don't count as values, since they need every mode to be real. With every imaginary mode, which is 0.6% of all, taken as a real one of the same size, the sums over the zone give a mean frequency of 280 cm⁻¹, a zero-point energy of 52.0 meV per atom, and at 298 K an entropy of 24.5 and a heat capacity of 20.9 J/(K·mol of atoms).", "The remaining notes are on the crystal's structure and ground state.", "At its size, the gap in r²SCAN is typically 20 to 40% too narrow, by our tests, and can be under half the real one."]}, "run_times": {"this_property": ["Our DFT code, r²SCAN single point (11 atoms, 384 k-points): 1.9 min on 4 vCPUs (Intel Xeon).", "Our DFT code, r²SCAN single point, 93 runs: from 12 s (11 atoms, 384 k-points) to 2.5 min (22 atoms, 192 k-points) on 16 vCPUs, summing to 60 min.", "Our DFT code, r²SCAN DFPT permittivity and Born charges with their ground state (11 atoms, 144 k-points, 864-point k-mesh for the density and further k-points of its own for the field's response): 9.8 min on 4 vCPUs (AMD EPYC).", "phonopy, phonon spectrum and thermal properties from given force constants (11 atoms): 8 s on 4 vCPUs (Intel Xeon).", "phonopy, phonon density of states from given force constants (11 atoms): 3 s on 4 vCPUs (Intel Xeon).", "phonopy, phonon dispersion from given force constants (11 atoms): 2 s on 4 vCPUs (Intel Xeon).", "Together these used 17 vCPU-hours."]}}